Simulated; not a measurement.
{"formula": "Ag2In2Se3S", "space_group": "C2", "property": "point defect", "of": {"defect": "Sn on In's site"}, "method": {"name": "r²SCAN+rVV10 supercell at one k-point, searched from several starting structures in PBEsol, corrected for its size, and set against HSE06's band edges", "program": "VASP 6.6.1, with our DFT code for the band edges and the permittivity, and pydefect 0.10.1 for the correction", "known_error": "Twenty donors' levels were 0.15 eV from measured ones on average, but the seven deeper than 0.1 eV were 0.4 off and the worst 1.4; formation energies were 0.5 eV off for Schottky and Frenkel pairs, nearly all in halides, and a like calculation of neutral oxygen vacancies was 0.8 eV off."}, "notes": ["Charges from +1 to −1 were calculated, in a supercell of 48 atoms whose images lie 11.3 Å apart. There, at one mean-value k-point, away from Γ, VASP relaxed nine defect structures with PBEsol, and then, with r²SCAN+rVV10, the best at each charge that the defect held. A relaxation stops, often at its first step in the second functional, once it is predicted to gain under 4 meV more in the first or 8 meV in the second, and that gain is counted. One that runs out of steps may have up to 50 meV left. The size correction (after Kumagai and Oba) uses a static permittivity of 10.5 to 11.5 by axis.", "Only the nearest neighbours are listed, so longer bonds may be left out.", "The remaining notes are on the crystal's structure and ground state.", "r²SCAN+rVV10 puts Cu's and Ag's filled d levels too high, so such a compound's gap is typically 0.6 to 1.1 eV too narrow, and can close."], "caution": "Some of these results are doubtful; see the notes after them.", "structure": {"cell": {"a": 13.032, "b": 6.131, "c": 5.966, "beta": 117.44}, "sites": [["Ag", "4c", 0.1118, 0, 0.8065], ["In", "4c", 0.1266, 0.5084, 0.3721], ["Se", "2a", 0, 0.7637, 0], ["Se", "4c", 0.2403, 0.2386, 0.2365], ["S", "2b", 0, 0.292, 0.5]], "relaxed_in": "r²SCAN+rVV10", "starting_structure": "a calculated one, made by putting other elements into a structure from the Materials Project or the Crystallography Open Database and relaxing it with the learned potential PET-OMat"}, "values": {"host_band_gap_eV": 1.17, "stable_charges": [1, 0], "transition_levels": [{"charges": "+1/0", "above_valence_band_eV": 1.15, "below_conduction_band_eV": 0.01, "kind": "shallow donor"}], "formation_energy_with_fermi_level_at_valence_band_top_eV": {"+1": -0.33, "0": 0.82}, "formation_energy_with_fermi_level_in_mid_gap_eV": 0.25, "growth_for_these_energies": {"favours_the_defect": "most", "chemical_potentials_from_elements_at_0_K_eV": {"Sn": -0.76, "In": -1.25}, "in_equilibrium_with": ["elemental Ag", "solid AgInSe₂ from the Materials Project", "solid AgInSnS₄ from the Materials Project"]}}, "ground_state": {"method": "r²SCAN+rVV10", "program": "our DFT code", "energy_above_hull_meV_per_atom": 2, "magnetic_order": "none"}, "notes_on_the_results": {"notes": ["Aligned by the mean electrostatic potential, HSE06's valence-band top lies 0.36 eV below r²SCAN+rVV10's, and its conduction-band bottom 0.22 eV above r²SCAN+rVV10's, whose gap is 0.58 eV with the supercell's settings. Unless it is said below, a deep level stays put while those edges move, so its depth changes by that edge's shift.", "The level (+1/0) is shallow: no deeper state of its electron was found by a search that began in PBEsol, and a hydrogen-like model with a calculated band mass of 0.12 free-electron masses binds it by roughly 0.013 eV.", "At a charge of +1, it has 1 S at 2.45 Å and 3 Se at 2.57 Å, where In had 1 S at 2.50 Å and 3 Se at 2.59 Å.", "These energies put the crystal 2 meV per atom above its competing phases of other formulas, which is within the functional's error, so it is taken as level with them, which narrows the chemical potentials' range or fixes them.", "With the Fermi level at the valence-band top, the formation energy is 2.35 eV at a charge of −1. By these runs that charge is never stable, and in a larger cell the defect may not keep it.", "With the Fermi level less than 0.33 eV above the valence-band top its energy is below zero, so it would form until it had pushed the Fermi level back."]}, "run_times": {"this_property": ["Our DFT code, r²SCAN single point, 2 runs (8 atoms): 6 s (50 k-points) and 24 s (200 k-points) on 4 vCPUs (AMD EPYC).", "Our DFT code, r²SCAN single point with band energies (8 atoms, 135 k-points, bands at 179 k-points): 15 s on 16 vCPUs (AMD EPYC).", "Our DFT code, r²SCAN single point with band energies, 2 runs (8 atoms): 18 s (135 k-points, bands at 5 k-points) and 23 s (5×5×5 k-mesh, bands at 4 k-points) on 4 vCPUs (AMD EPYC).", "Our DFT code, HSE06 single point (8 atoms, 75 k-points): 78 s on 16 vCPUs (AMD EPYC).", "Our DFT code, r²SCAN DFPT Γ-point phonons, permittivity and Born charges with their ground state (8 atoms, 200 k-points, further k-points of its own for the field's response): 2.3 min on 16 vCPUs (AMD EPYC).", "pydefect, finite-size charge corrections, 8 runs: 2 to 3 s each on 4 vCPUs (AMD EPYC), summing to 19 s.", "Its runs, timed or not, include those on the perfect crystal, and any on an element, but not those behind its hull of competing phases."]}}